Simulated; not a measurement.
{"formula": "Mg5MoRh6", "space_group": "Immm", "property": "relaxed structure and formation energy", "method": {"name": "r²SCAN", "program": "dft", "known_error": "On alloys and other crystals with few anions or none in our tests, it missed measured formation enthalpies by 0.05 eV per atom and volumes by 1.5% on average. Its competing phases and elements may have used any of our builds. Put on one zero, their energies agreed within 0.13 meV per atom in nine of ten, but about one magnetic run in fifty ended in another state."}, "notes": ["A learned potential took the relaxation's first steps, and DFT finished it. No distortion of lower symmetry was looked for, except any that an order of spins or orbitals brings, so the crystal may be unstable against one.", "The hull is built from a list of measured and predicted phases of these elements, in the same method. Most of those were relaxed by a learned potential and then loosely by DFT, which in a few left the potential's cell as it was.", "In our tests the cohesive energies of 22 transition metals missed by 0.4 eV per atom on average, and a compound carries its elements' errors in proportion.", "The states at the Fermi level are averaged over about 0.1 eV.", "A label such as Mg1 counts that element's sites, in the structure's order.", "The formation energy is relative to hcp Mg, bcc Mo and fcc Rh.", "Our list of phases has no other structure of this formula, so none was compared."], "structure": {"cell": {"a": 4.379, "b": 6.189, "c": 13.061}, "sites": [["Mg", "2a", 0, 0, 0], ["Mg", "4i", 0, 0, 0.3286], ["Mg", "4j", 0.5, 0, 0.1666], ["Mo", "2d", 0.5, 0, 0.5], ["Rh", "4h", 0, 0.239, 0.5], ["Rh", "8l", 0, 0.257, 0.1607]], "relaxed_in": "r²SCAN", "before_relaxation": {"source": "a guess, made by putting other elements into another crystal's structure, and relaxing or resizing it with learned potentials", "space_group": "Immm", "cell": {"a": 4.376, "b": 6.204, "c": 13.071}, "sites": [["Mg", "2a", 0, 0, 0], ["Mg", "4i", 0, 0, 0.3265], ["Mg", "4j", 0.5, 0, 0.1656], ["Mo", "2d", 0.5, 0, 0.5], ["Rh", "4h", 0, 0.2342, 0.5], ["Rh", "8l", 0, 0.2571, 0.1613]]}}, "values": {"formation_energy_eV_per_atom": -0.478, "energy_above_hull_meV_per_atom": 0, "cohesive_energy_eV_per_atom": 4.38, "band_gap_eV": 0.0, "states_at_fermi_level_per_eV_per_atom": 0.37, "unenhanced_sommerfeld_coefficient_mJ_per_K2_per_mol_of_atoms": 0.88, "density_g_per_cm3": 7.83, "volume_Å3_per_atom": 14.75, "magnetic_order": "none", "dimensions_of_bonding": 3, "is_polar": false, "nearest_neighbours_Å": {"Mo–Rh": 2.58, "Mg–Rh": 2.63}, "neighbours": {"Mg1": "8 Rh (4 at 2.63 and 4 at 2.72 Å), 4 Mg at 3.09 Å and 2 Mo at 3.09 Å", "Mg2": "8 Rh (4 at 2.66, 2 at 2.68 and 2 at 2.71 Å) and 4 Mg (2 at 3.05 and 2 at 3.10 Å)", "Mg3": "8 Rh at 2.71 Å and 6 Mg (2 at 3.05, 2 at 3.09 and 2 at 3.10 Å)", "Mo": "8 Rh (4 at 2.58 and 4 at 2.64 Å) and 6 Mg (2 at 3.09 and 4 at 3.13 Å)", "Rh1": "2 Mo at 2.64 Å, 6 Mg (2 at 2.68, 2 at 2.71 and 2 at 2.72 Å) and 5 Rh (1 at 2.96 and 4 at 3.03 Å)", "Rh2": "1 Mo at 2.58 Å, 7 Mg (1 at 2.63, 2 at 2.66 and 4 at 2.71 Å) and 3 Rh (1 at 3.01 and 2 at 3.03 Å)"}, "lowest_mixture_of_other_formulas": [{"formula": "MgRh", "space_group": "Pm-3m", "share_of_atoms": 0.833, "formation_energy_eV_per_atom": -0.467, "structure_is_from": "the Materials Project"}, {"formula": "MoRh2", "space_group": "Pnma", "share_of_atoms": 0.125, "formation_energy_eV_per_atom": -0.256, "structure_is_from": "Alexandria"}, {"formula": "Mo", "share_of_atoms": 0.042}], "energy_above_that_mixture_meV_per_atom": -57}, "notes_on_the_results": {"notes": ["The relaxed crystal is itself among the listed phases, one built by analogy with a form of Mg₅FeRh₆.", "No lower state came from starting with parallel spins."]}, "run_times": {"relaxation_and_ground_state": ["The learned potential PET-MAD, first guess at the structure, which DFT may not use (12 atoms): 14 s on 4 vCPUs (AMD EPYC).", "r²SCAN single point, 5 runs (12 atoms): from 10 s (200 k-points, light settings) to 23 s (480 k-points) on 4 vCPUs (AMD EPYC), summing to 86 s.", "r²SCAN relaxation, 2 runs (12 atoms): 11 s (192 k-points, 5 steps) and 14 s (480 k-points, 4 steps) on 16 vCPUs (AMD EPYC).", "r²SCAN single point with band energies (12 atoms, 243 k-points, bands at 220 k-points): 13 s on 16 vCPUs (AMD EPYC).", "Together these used 17 vCPU-minutes."]}}